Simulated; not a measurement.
{"formula": "Ba4Pd2Cu", "space_group": "Cm", "property": "electric field gradients and quadrupole couplings", "method": {"name": "r²SCAN", "program": "our DFT code", "known_error": "In our tests on 74 crystals, 83 quadrupole couplings of various elements lay typically 10% from the measured ones, and within 25% four times in five, though small ones can be far off."}, "notes": ["The gradients are for atoms at rest. Vzz is the tensor's principal value of largest size. A coupling is the size of eQVzz/h, for the isotope's tabulated quadrupole moment Q (Stone, IAEA, INDC(NDS)-0833, 2021). A site's number counts its element's sites in the structure's order."], "caution": "Some of these results are doubtful; see the notes after them.", "values": {"sites": {"Ba1": {"Vzz_1e21_V_per_m2": -1.53, "asymmetry": 0.91, "isotope": "137Ba", "quadrupole_coupling_size_MHz": 8.75, "highest_NQR_line_MHz": 4.94}, "Ba2": {"Vzz_1e21_V_per_m2": 1.53, "asymmetry": 0.99, "isotope": "137Ba", "quadrupole_coupling_size_MHz": 8.73, "highest_NQR_line_MHz": 5.03}, "Ba3": {"Vzz_1e21_V_per_m2": -1.87, "asymmetry": 0.61, "isotope": "137Ba", "quadrupole_coupling_size_MHz": 10.7, "highest_NQR_line_MHz": 5.67}, "Ba4": {"Vzz_1e21_V_per_m2": 2.22, "asymmetry": 0.58, "isotope": "137Ba", "quadrupole_coupling_size_MHz": 12.7, "highest_NQR_line_MHz": 6.67}, "Ba5": {"Vzz_1e21_V_per_m2": 4.27, "asymmetry": 0.37, "isotope": "137Ba", "quadrupole_coupling_size_MHz": 24.4, "highest_NQR_line_MHz": 12.5}, "Ba6": {"Vzz_1e21_V_per_m2": 9.36, "asymmetry": 0.13, "isotope": "137Ba", "quadrupole_coupling_size_MHz": 53.4, "highest_NQR_line_MHz": 26.8}, "Pd1": {"Vzz_1e21_V_per_m2": -2.5, "asymmetry": 0.81, "isotope": "105Pd", "quadrupole_coupling_size_MHz": 39.9, "highest_NQR_line_MHz": 10.9}, "Pd2": {"Vzz_1e21_V_per_m2": 5.82, "asymmetry": 0.64, "isotope": "105Pd", "quadrupole_coupling_size_MHz": 92.9, "highest_NQR_line_MHz": 26.1}, "Pd3": {"Vzz_1e21_V_per_m2": 5.69, "asymmetry": 0.36, "isotope": "105Pd", "quadrupole_coupling_size_MHz": 90.8, "highest_NQR_line_MHz": 26.6}, "Cu1": {"Vzz_1e21_V_per_m2": -2.05, "asymmetry": 0.02, "Vzz_axis": "towards a neighbouring Ba", "isotope": "63Cu", "quadrupole_coupling_size_MHz": 10.9, "highest_NQR_line_MHz": 5.46}, "Cu2": {"Vzz_1e21_V_per_m2": 4.22, "asymmetry": 0.69, "Vzz_axis": "along c", "isotope": "63Cu", "quadrupole_coupling_size_MHz": 22.4, "highest_NQR_line_MHz": 12.1}}}, "structure": {"cell": {"a": 12.848, "b": 9.619, "c": 8.636, "beta": 108.48}, "sites": [["Ba", "2a", 0, 0, 0], ["Ba", "2a", 0.0105, 0, 0.5061], ["Ba", "2a", 0.4873, 0, 0.9892], ["Ba", "2a", 0.4997, 0, 0.5073], ["Ba", "4b", 0.2262, 0.2442, 0.8626], ["Ba", "4b", 0.247, 0.2462, 0.368], ["Pd", "2a", 0.2759, 0, 0.1366], ["Pd", "2a", 0.2898, 0, 0.6419], ["Pd", "4b", 0.4364, 0.263, 0.7154], ["Cu", "2a", 0.7796, 0, 0.1362], ["Cu", "2a", 0.8119, 0, 0.6563]], "relaxed_in": "r²SCAN", "starting_structure": "a calculated one from the Alexandria database"}, "ground_state": {"method": "r²SCAN", "program": "our DFT code", "energy_above_hull_meV_per_atom": 59, "magnetic_order": "none"}, "notes_on_the_results": {"notes": ["By Löwdin's projections, Cu1's d orbitals hold 9.81 electrons, and dxy + dx²−y² − (dxz + dyz)/2 − dz² is 0.00, with z along the axis of Vzz; Cu2's d orbitals hold 9.80 electrons, and dxy + dx²−y² − (dxz + dyz)/2 − dz² is 0.00, with z along the axis of Vzz. These counts move charge from anions to cations, so they compare only between sites with like neighbours, and to about 0.03 electron. A positive imbalance makes Vzz more positive, but uneven p orbitals, which aren't counted, often outweigh it.", "The gradient at Pd1, Pd2 and Pd3 is what is left of large parts that cancel. In our repeats of gradients over 0.3 × 10²¹ V/m² that passed our other checks, our DFT code's and VASP's sizes differed by over a quarter at 3 of 36 sites of Pd and 12 of 55 of Pt.", "At Ba1, Ba2, Ba3, Ba4, Ba5, Ba6, Pd1, Pd2 and Pd3, a coarser mesh of k-points may change the gradient by up to a quarter, or by 0.04 × 10²¹ V/m² where it is small.", "Where the asymmetry is near 1, Vzz's sign and axis say little."]}, "run_times": {"this_property": ["Our DFT code, r²SCAN single point with electric field gradients, 2 runs (14 atoms): 48 s (180 k-points) and 68 s (384 k-points) on 16 vCPUs (AMD EPYC).", "Our DFT code, r²SCAN single point (14 atoms, 180 k-points): 55 s on 16 vCPUs (AMD EPYC).", "Together these used 46 vCPU-minutes."]}}